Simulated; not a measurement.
{"formula": "SrRuP", "space_group": "P4/nmm", "property": "electric field gradients and quadrupole couplings", "method": {"name": "r²SCAN+rVV10", "program": "dft", "known_error": "In our tests on 74 crystals, 83 quadrupole couplings of various elements lay typically 10% from the measured ones, and within 25% four times in five, though small ones can be far off."}, "notes": ["The gradients are for atoms at rest. Vzz is the tensor's principal value of largest size. A coupling is the size of eQVzz/h, for the isotope's tabulated quadrupole moment Q (Stone, IAEA, INDC(NDS)-0833, 2021)."], "caution": "Some of these results are doubtful; see the notes after them.", "values": {"sites": {"Sr": {"Vzz_1e21_V_per_m2": -5.81, "asymmetry": 0.0, "isotope": "87Sr", "quadrupole_coupling_size_MHz": 42.9, "highest_NQR_line_MHz": 7.15}, "Ru": {"Vzz_1e21_V_per_m2": 4.95, "asymmetry": 0.0, "Vzz_axis": "along c", "isotope": "101Ru", "quadrupole_coupling_size_MHz": 55.1, "highest_NQR_line_MHz": 16.5}, "P": {"Vzz_1e21_V_per_m2": -1.06, "asymmetry": 0.0}}}, "structure": {"origin_choice": 2, "cell": {"a": 4.008, "c": 8.976}, "sites": [["Sr", "2c", 0.25, 0.25, 0.298], ["Ru", "2a", 0.75, 0.25, 0], ["P", "2c", 0.25, 0.25, 0.8686]], "relaxed_in": "r²SCAN+rVV10", "starting_structure": "a calculated one, made by putting other elements into a structure from the Materials Project or the Crystallography Open Database and relaxing it with the learned potential PET-OMat"}, "ground_state": {"method": "r²SCAN+rVV10", "program": "dft", "energy_above_hull_meV_per_atom": 25, "magnetic_order": "none"}, "notes_on_the_results": {"notes": ["By Löwdin's projections, Ru's d orbitals hold 7.52 electrons, and dxy + dx²−y² − (dxz + dyz)/2 − dz² is −0.23, with z along the axis of Vzz. These counts move charge from anions to cations, so they compare only between sites with like neighbours, and to about 0.03 electron. A positive imbalance makes Vzz more positive, but uneven p orbitals, which aren't counted, often outweigh it.", "At Sr and P, a coarser mesh of k-points may change the gradient by up to a quarter, or by 0.04 × 10²¹ V/m² where it is small."]}, "run_times": {"this_property": ["r²SCAN+rVV10 single point with electric field gradients (6 atoms, 2,700 k-points): 9 s on 16 vCPUs (AMD EPYC).", "r²SCAN+rVV10 single point with electric field gradients (6 atoms, 1,210 k-points): 19 s on 4 vCPUs (AMD EPYC).", "r²SCAN+rVV10 single point (6 atoms, 576 k-points): 14 s on 4 vCPUs (AMD EPYC).", "Together these used 4.6 vCPU-minutes."]}}